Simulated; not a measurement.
{"formula": "CaHfO3", "space_group": "R-3c", "property": "Bader charges", "method": {"name": "r²SCAN, with Bader's analysis of the density", "program": "our DFT code", "known_error": "In our tests on over 100 crystals, our DFT code's and VASP's mean charges of an element differed by 0.01 e in the median, and by about 0.3 e at most, in perchlorates, where our DFT code's match a calculation with all the electrons."}, "notes": ["A Bader charge is not an oxidation state: in a salt it's usually smaller, and in an alloy it also counts how the atoms share the space.", "Our own script averages the atoms' charges, and gives any maximum of the density on a bond between two like atoms of a non-metal or metalloid to those atoms.", "The values leave out spin–orbit coupling.", "The remaining notes are on the crystal's structure and ground state.", "The gap in r²SCAN is typically 20 to 30% too narrow, by our tests."], "caution": "The crystal's structure or ground state is in some doubt; see the notes after the results.", "values": {"mean_charges_e": {"Ca": 1.61, "Hf": 2.69, "O": -1.43}, "mean_basin_volumes_Å3": {"Ca": 12.3, "Hf": 9.7, "O": 14.2}}, "structure": {"cell": {"a": 5.673, "c": 13.911}, "sites": [["Ca", "6a", 0, 0, 0.25], ["Hf", "6b", 0, 0, 0], ["O", "18e", 0.4065, 0, 0.25]], "relaxed_in": "r²SCAN", "starting_structure": "a calculated one from the Open Quantum Materials Database"}, "ground_state": {"method": "r²SCAN", "program": "our DFT code", "energy_above_hull_meV_per_atom": 32, "magnetic_order": "none"}, "notes_on_the_results": {"notes": ["The remaining notes are on the crystal's structure and ground state.", "The crystal lies 32 meV per atom above another structure of this formula, one from the Materials Project in space group Pnma."]}, "run_times": {"this_property": ["Our DFT code, r²SCAN single point with Bader charges (10 atoms, 7×7×7 k-mesh): 14 s on 4 vCPUs (AMD EPYC)."]}}